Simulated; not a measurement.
{"formula": "Cs3NdPm2Te6", "space_group": "C2/m", "property": "refractive index and optical absorption", "method": {"name": "r²SCAN+rVV10 by independent particles, moved to HSE06's gap, without excitons, local fields, phonons or spin–orbit coupling", "program": "our DFT code", "known_error": "We have no test with 4f electrons held in the core, and in our tests on 54 other crystals with direct gaps over 1.2 eV, it missed the refractive index measured below the gap by 3% on average."}, "notes": ["If p, d or f levels of Te form a band edge, spin–orbit coupling mixes them, which can brighten a weak or forbidden transition, though not one that parity forbids. The 4f electrons of Nd and Pm are held in the core, so every transition from or to them is missing, and the real crystal can absorb light below these onsets.", "The onsets share the error of HSE06's gap. In our tests on six semiconductors with 4f electrons in the core, HSE06's gap was narrower than the measured one, mostly an edge of absorption, by 0.35 eV on average and by up to 0.6.", "Coordinates of k are in the reciprocal axes of the conventional cell.", "The remaining notes are on the crystal's structure and ground state.", "Nd and Pm are calculated as trivalent, with their 4f electrons held in the core, so those moments and levels are left out. Their PAW files are pslibrary's, regenerated with an added f projector that was set by agreement with VASP.", "The gap in r²SCAN+rVV10 is typically 20 to 30% too narrow, by our tests.", "With spin–orbit coupling a gap in r²SCAN+rVV10 is usually too narrow, so it needn't be nearer the real one than the gap without.", "The ground state's values with spin–orbit coupling are our DFT code's without it, plus the changes that VASP finds in r²SCAN, since our DFT code can't add it with our PAW files that hold 4f electrons in the core."], "caution": "Some of these results are doubtful; see the notes after them.", "values": {"refractive_index_at_long_wavelengths": 2.48, "electronic_permittivity": 6.15, "refractive_index_at_589_nm": 2.81, "refractive_index_at_589_nm_by_polarisation": {"perpendicular to the ab plane": 2.64, "along a": 2.89, "along b": 2.89}, "birefringence_at_long_wavelengths": 0.131, "birefringence_at_589_nm": 0.258, "abbe_number": null, "onset_of_direct_absorption_at_1_per_μm_eV": 2.61, "onset_above_band_gap_eV": 0.73, "onset_of_direct_absorption_at_10_per_μm_eV": 2.71, "direct_absorption_at_589_nm_per_μm": 0, "efficiency_of_an_ideal_solar_cell_0.5_μm_thick_by_direct_absorption_percent": 7.1}, "structure": {"cell": {"a": 7.975, "b": 13.813, "c": 9.268, "beta": 106.67}, "sites": [["Cs", "2a", 0, 0, 0], ["Cs", "4g", 0, 0.3339, 0], ["Nd", "2d", 0, 0.5, 0.5], ["Pm", "4h", 0, 0.1667, 0.5], ["Te", "4i", 0.2305, 0, 0.6962], ["Te", "8j", 0.233, 0.3325, 0.6965]], "relaxed_in": "r²SCAN+rVV10", "starting_structure": "a calculated one from the Alexandria database"}, "ground_state": {"method": "r²SCAN+rVV10", "program": "our DFT code", "energy_above_hull_meV_per_atom": 0, "magnetic_order_without_4f_moments": "none"}, "notes_on_the_results": {"notes": ["Every transition is moved up by 0.42 eV, which makes the least direct gap 2.43 eV, as in HSE06. The band gap in HSE06 is 1.87 eV, and without phonons nothing is absorbed between the two.", "The transition across r²SCAN+rVV10's least direct gap, at a point near k = (0.51, 0.3, −0.45), is forbidden or nearly so: its Kane energy 2|p|²/m is under 0.01 eV. The first transition at that point whose mean Kane energy is 1 eV or more lies 0.25 eV higher.", "The polarisations' onsets lie close together: their spread, from where one reaches 1 per μm to where all do, is 0.07 eV.", "Up to 9 eV, the mean ε₂, smoothed by 0.1 eV, has peaks of 10 at 3.1 eV and 9.0 at 5.1 eV.", "The mean index rises by 0.5229 from 656 to 486 nm, for an Abbe number of 3.5, which doesn't count, since the crystal absorbs at or near those wavelengths.", "Sunlight (AM1.5G) offers 17.6 mA/cm² above the band gap of 1.87 eV, of which a film 500 nm thick on a mirror, with no reflection at its front, absorbs 5.0 by direct transitions. With only the radiative loss of a perfect absorber with that gap, a film's efficiency would be 7.1%. With so indirect a gap a real film also absorbs with a phonon's help, as silicon does, and could be far more efficient.", "Spin–orbit coupling, which is left out, narrows the least direct gap by an estimated 0.13 eV, and may move the onsets by as much.", "The remaining notes are on the crystal's structure and ground state.", "The ground state's band edges weren't searched for again with spin–orbit coupling, so its gap with that may be too wide."]}, "run_times": {"this_property": ["Our DFT code, HSE06 single point with band energies (12 atoms, 36 k-points, bands at 5 k-points): 4.5 min on 32 vCPUs (Intel Xeon).", "Our DFT code, r²SCAN+rVV10 single point with independent-particle optics (12 atoms, 36 k-points, 175 bands, k·p interpolation between the k-points): 2.9 min on 4 vCPUs (Intel Xeon).", "Our DFT code, r²SCAN+rVV10 single point with independent-particle optics (12 atoms, 36 k-points, 1 k-point for the optics, 42 empty bands): 47 s on 4 vCPUs (Intel Xeon).", "Together these used 2.6 vCPU-hours."]}}